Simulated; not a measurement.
{"material": "amorphous Si₅₉Zn₂₃Y₁₁Na₇ oxide", "nominal_atomic_percent": {"Na": 2.68, "O": 61.69, "Si": 22.61, "Y": 4.21, "Zn": 8.81}, "how_its_cells_were_made": "The learned potential PET-MAD-S 1.6 cooled 6 melts of about 100 atoms (starting temperature 3800 to 4400 K) at 85 to 97 K/ps, with its pressure corrected to DFT's, to 45% of their starting temperature, and then to 300 K in a few ps. VASP, in r²SCAN+rVV10 without spin, then relaxed each glass's atoms and volume at 0 K. Springs kept the hot anions from pairing. So fast a quench leaves more disorder than a real glass has, and the composition may really crystallise or unmix.", "cell": "Number 3 of 6. One cell's values scatter about the glass's.", "atoms_in_the_cell": {"Na": 3, "O": 61, "Si": 23, "Y": 3, "Zn": 9}, "structure": {"method": "A learned potential's quench, last relaxed in r²SCAN+rVV10 by our DFT code.", "cubic_cell_side_angstrom": 11.105, "positions_angstrom": {"Na": [[9.94, 8.53, 7.14], [8.82, 2.33, 6.66], [9.35, 2.88, 10.19]], "O": [[4.36, 2.94, 0.28], [10.41, 2.03, 5.07], [6.19, 6.62, 7.34], [0.11, 0.11, 10.63], [6.69, 1.79, 10.84], [0.79, 5.84, 10.56], [0.51, 7.39, 5.72], [2.53, 7.56, 3.99], [2.09, 4.1, 1.04], [8.05, 7.92, 2.98], [7.71, 8.21, 5.82], [6.2, 10.49, 4.53], [0.15, 0.4, 2.19], [0.7, 3.25, 10.07], [6.77, 5.93, 4.82], [9.12, 8.51, 9.63], [5.39, 8.73, 2.52], [10.31, 9.14, 1.58], [9.31, 5.59, 2.71], [8.57, 11.05, 3.6], [5.4, 10.71, 0.36], [3.5, 2.51, 2.64], [10.5, 4.23, 0.9], [7.07, 1.82, 4.84], [3.28, 9.48, 9.62], [8.63, 5.88, 6.68], [3.53, 0.13, 7.32], [8.98, 2.88, 2.49], [4.26, 7.1, 8.82], [9.76, 3.96, 8.1], [8.12, 10.76, 0.67], [1.71, 9.97, 1.31], [5.78, 3.76, 3.71], [1.75, 7.67, 9.09], [1.85, 5.22, 8.14], [0.19, 3.88, 3.36], [1.83, 2.0, 4.51], [4.55, 1.29, 9.36], [4.54, 6.09, 3.39], [10.36, 1.39, 8.42], [10.67, 6.47, 8.22], [5.52, 9.31, 7.93], [5.6, 3.77, 9.25], [6.42, 0.84, 2.35], [2.21, 1.46, 0.64], [2.35, 9.27, 5.96], [1.79, 1.08, 8.88], [0.34, 10.02, 8.24], [3.35, 7.25, 0.2], [4.46, 1.87, 5.0], [3.14, 2.87, 7.71], [3.43, 5.82, 5.83], [4.84, 8.02, 5.22], [0.85, 4.0, 5.9], [6.76, 5.73, 2.17], [8.42, 5.91, 9.32], [5.83, 3.66, 6.39], [8.35, 7.0, 0.57], [0.66, 9.36, 3.87], [6.61, 7.73, 9.76], [3.44, 11.09, 3.62]], "Si": [[5.78, 2.84, 5.05], [7.35, 6.71, 6.13], [3.19, 7.88, 9.86], [6.73, 0.47, 0.75], [5.71, 7.77, 8.4], [5.36, 2.53, 10.19], [3.29, 1.38, 8.26], [1.13, 0.33, 0.81], [0.3, 0.33, 8.95], [8.17, 6.57, 2.11], [9.96, 4.12, 2.43], [0.97, 6.26, 9.01], [8.16, 7.32, 10.1], [9.35, 5.49, 8.07], [1.47, 8.39, 4.92], [0.53, 3.0, 4.69], [3.85, 6.87, 4.68], [0.43, 9.81, 2.36], [0.78, 4.35, 0.09], [7.08, 0.53, 3.84], [3.03, 2.79, 1.15], [6.0, 5.33, 3.54], [3.26, 1.57, 3.93]], "Y": [[4.43, 4.72, 7.66], [0.75, 3.11, 7.96], [4.43, 10.11, 5.74]], "Zn": [[9.8, 1.4, 3.35], [4.57, 10.39, 2.22], [6.57, 8.53, 4.17], [4.99, 10.36, 9.58], [9.68, 9.76, 10.89], [8.54, 9.6, 2.29], [2.16, 9.59, 7.88], [4.42, 7.48, 1.64], [1.45, 5.79, 6.15]]}}, "density": {"method": "The volume that VASP's r²SCAN+rVV10 gave after the learned potential's quench.", "known_error": "It was 4% from the measured density (root mean square) in 45 oxide glasses and dense films.", "g_per_cm3": 3.09}, "thermal_conductivity": {"method": "Calculated by the harmonic theory of Allen and Feldman, in r²SCAN+rVV10 without spin, by our plane-wave PAW DFT code. That relaxed the cell's atoms again at its volume, to 0.003 eV/Å, and found its force constants by perturbation theory, at 500 eV and Γ. They were interpolated to 4×4×4 wavevectors, with the long-ranged forces of the Born charges. A mode's diffusivity sums its couplings to the others by the heat flux, and we gave that sum's delta function a Gaussian's standard deviation of 1.4 meV, which is four spacings of the lower half of the modes. The modes have Bose–Einstein statistics, and the structure is frozen at every temperature. Anharmonicity, the long free paths of sound waves, any electrons' heat and a film's interfaces are left out.", "known_error": "It usually reads low, and it failed its check on films. For about 55 bulk oxide glasses at room temperature, it gave a median 0.8 of the measured value, and 0.65 to 1.1 for eight in ten. About a quarter of those were measured as diffusivities, which we multiplied by our own heat capacities. For 19 oxide and nitride films the median was 0.8 too, but that range was 0.5 to 1.6, and it predicted the changes between one laboratory's films no better than assuming none. In–Zn and In–Ga–Zn oxides read 0.45 to 0.75, and no oxide of Hf or Zr could be checked. Other temperatures are nearly unchecked, and the cold values can be much lower still, as Si₃N₄'s was at 100 K.", "at_300_k_w_per_m_k": 0.645, "along_x_y_and_z_at_300_k_w_per_m_k": [0.639, 0.583, 0.712], "by_temperature_w_per_m_k": {"100 K": 0.363, "150 K": 0.475, "200 K": 0.55, "250 K": 0.604, "300 K": 0.645, "400 K": 0.702, "500 K": 0.738, "600 K": 0.762}}, "dielectric_response": {"method": "Perturbation theory in r²SCAN+rVV10 by our DFT code, on a shifted 2×2×2 mesh, with the ions' part from the harmonic modes at Γ. One soft mode can dominate that part in a cell.", "known_error": "These weren't themselves checked against measurements. In 356 oxide cells both constants were a median 2% above those of a method in VASP, whose static constant erred by about 25% against measured oxides. That one was 1.6 to 1.8 times too high for five of nine films with much La or Zr, and only 0.4 to 0.6 of the four highest measured constants, those of Nb₂O₅, SrTa₂O₆, LaLuO₃ and a bismuth borate.", "electronic_dielectric_constant": 2.54, "static_dielectric_constant": 6.6, "mean_born_charges_e": {"Na": 1.16, "O": -1.71, "Si": 3.13, "Y": 3.6, "Zn": 1.98}}, "run_times": ["r²SCAN+rVV10 relaxation, perturbation theory with a field and Allen–Feldman sums in our DFT code (99 atoms): 538 s on 16 vCPUs (AMD EPYC)."]}